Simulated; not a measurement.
{"formula": "SrNiIrP2", "space_group": "I-4m2", "property": "Mössbauer parameters", "of": {"nucleus": "193Ir"}, "method": {"name": "r²SCAN", "program": "dft", "known_error": "These runs use's own PAW data, which differ from the ground state's."}, "notes": ["Spin–orbit coupling is left out, which can move the gradients at and beside Ir. In our tests it moved some heavy elements' by next to nothing, and Bi's in Bi₂Se₃ by over half."], "values": {"sites": {"Ir": {"isomer_shift_mm_per_s": 0.23, "quadrupole_splitting_mm_per_s": 0.32, "Vzz_1e21_V_per_m2": 2.09, "asymmetry": 0, "Vzz_axis": "along c"}}}, "structure": {"cell": {"a": 3.916, "c": 11.691}, "sites": [["Sr", "2a", 0, 0, 0], ["Ni", "2c", 0, 0.5, 0.25], ["Ir", "2d", 0, 0.5, 0.75], ["P", "4e", 0, 0, 0.3538]], "relaxed_in": "r²SCAN", "starting_structure": "a calculated one from the Alexandria database"}, "ground_state": {"method": "r²SCAN", "program": "dft", "energy_above_hull_meV_per_atom": 101, "magnetic_order": "none"}, "notes_on_the_results": {"notes": ["The parameters are for atoms at rest. Velocities are for the γ ray of 73 keV. The splitting has the sign of eQVzz, for the ground level's tabulated quadrupole moment Q of +751 mb (Stone, IAEA, INDC(NDS)-0833, 2021).", "By Löwdin's projections in the DFT code, Ir's d orbitals hold 8.07 electrons, and dxy + dx²−y² − (dxz + dyz)/2 − dz² is −0.14, with z along the axis of Vzz. These counts move charge from anions to cations, so they compare only between sites with like neighbours, and to about 0.03 electron. A positive imbalance makes Vzz more positive, but uneven p orbitals, which aren't counted, often outweigh it.", "The isomer shift is against Ir metal, from the density at the nucleus by a straight line that is fitted to the measured shifts of 7 sites. So few sites make the known error itself unsure, and five of them are complex ions, which we calculated in salts of our own choice."]}, "run_times": {"this_property": ["r²SCAN single point with electric field gradients (5 atoms, 4,608 k-points): 49 s on 4 vCPUs (Intel Xeon).", "r²SCAN single point with electric field gradients on a coarser k-mesh as a check (5 atoms, 2,048 k-points): 19 s on 4 vCPUs (Intel Xeon).", "r²SCAN single point (5 atoms, 972 k-points): 18 s on 4 vCPUs (AMD EPYC).", "Together these used 5.7 vCPU-minutes."]}}